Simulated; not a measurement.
{"formula": "Ba2Pd5In4", "space_group": "Fmmm", "property": "surface energy and work function", "of": {"face": "(1 1 1)", "terminations": ["Pd, with Ba at 0.67 Å beneath it as cut", "Ba, with In at 0.39 Å beneath it as cut"]}, "method": {"name": "r²SCAN on a slab", "program": "dft", "known_error": "In our r²SCAN tests, work functions were 0.2 eV too low on average and up to 0.7 (37 faces of 16 crystals), and five elements' mean surface energies within 21% of measurement; compounds' are untested."}, "notes": ["The surface stress is rough: in our test on one face of a metal, it went from 0.8 to 1.9 N/m with the mesh and the thickness.", "The slab's two sides differ, so its energy and stress are their means, and any pair of numbers is in the order of the terminations.", "The slab is bare and stoichiometric. A learned potential (PET-OMat) chose its cut and starting positions, from which r²SCAN relaxed it, with its middle held. A reconstruction may have been missed, and no other thickness was tried."], "values": {"mean_surface_energy_J_per_m2": 0.81, "work_function_eV": [3.14, 2.52], "mean_tensile_surface_stress_averaged_over_directions_N_per_m": 0.8, "outer_atoms_move_out_from_slab_middle_A": [{"Pd": -0.34}, {"Ba": -0.03}]}, "structure": {"cell": {"a": 6.129, "b": 10.471, "c": 16.369}, "sites": [["Ba", "8i", 0, 0, 0.367], ["Pd", "4a", 0, 0, 0], ["Pd", "8e", 0.25, 0.25, 0], ["Pd", "8f", 0.25, 0.25, 0.25], ["In", "16m", 0, 0.1621, 0.1275]], "relaxed_in": "r²SCAN", "starting_structure": "a calculated one from the Alexandria database", "slab": {"atoms": 33, "thickness_A": 15.1, "surface_cell": {"a": 6.07, "b": 8.74, "gamma": 100.2}}}, "ground_state": {"method": "r²SCAN", "program": "dft", "energy_above_hull_meV_per_atom": 47, "magnetic_order": "none"}, "notes_on_the_results": {"notes": ["The cut breaks 15.3 Ba–Pd (3.59 to 3.76 Å), 11.5 Ba–In (3.50 to 3.54 Å), 7.7 Pd–In (2.69 to 2.75 Å), 5.7 Pd–Pd (3.03 to 3.06 Å) and 1.9 Ba–Ba (4.35 Å) bonds per nm², for the two new faces together.", "Another cut of this face gives 0.8 J/m²."]}, "run_times": {"this_property": ["The learned potential PET-OMat, first guess at the structure, which DFT may not use (11 atoms): 11 s on 4 vCPUs (AMD EPYC).", "The learned potential PET-OMat, screening and relaxations of candidate slabs, 3 runs (at most 112 atoms): from 52 s (1 face) to 6.1 min (14 faces) on 16 vCPUs (AMD EPYC), summing to 8.3 min.", "r²SCAN relaxation in a fixed cell, 6 runs (cell with vacuum): from 26 s (22 atoms, 36 k-points, 5 steps) to 4.7 min (33 atoms, 30 k-points, 6 steps) on 16 vCPUs, summing to 13 min.", "r²SCAN single point, 12 runs: from 31 s (22 atoms, 81 k-points, cell with vacuum) to 6.2 min (66 atoms, 36 k-points, cell with vacuum) on 16 vCPUs, summing to 20 min.", "Together these used 11 vCPU-hours.", "These runs were for 6 cuts of its faces together."]}}